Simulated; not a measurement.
{"material": "amorphous SiO₂/largely crystalline HfO₂ with an oxide layer of 50% Gd and 50% Zr", "family": "dipole layers between amorphous silica and largely crystalline hafnia", "design": {"dopant": "Gd", "codopant": "Zr", "share": 50}, "added_cations_1e14_per_cm2": {"Gd": 3.63, "Zr": 3.63}, "method": "Learned potentials made this structure. NEP89 quenched the two films, and PET-MAD relaxed them, and then, with every mass set to 25 u, melted the middle of the stack at 5000 K, held it at 3200 K for 4.5 ps, cooled it to 1400 K in 9 ps and then to 100 K, and relaxed it. r²SCAN in VASP at 420 eV (PAW, Γ point, dipole correction) then relaxed it for up to 12 steps, towards 0.12 eV/Å. Atoms tagged 0 stayed where the potentials put them, and those tagged 2 moved as one body. A threshold shift is the vacuum step of a blank, which is the same stack with a layer of HfO₂, less this stack's. The learned potential is poor for open 4f shells, so it melted Y in place of Gd, and only the DFT relaxation tells the two apart. There Gd is trivalent, with its 4f electrons held in the core, so their levels are left out of the gap. Our DFT code has no PAW file of Eu, Gd or Yb with 4f in the core, so VASP calculated these cells. The undoped ones are our DFT code's.", "check_against_measurements": "This method missed its check: for six elements, differences between mean shifts were 0.32 V off, where 0.25 was allowed and predicting no change gives 0.44. That supports a large change's direction, and not its size. The other quantities are unchecked. Measured with Gd alone, in other stacks: about −0.35 V from a cap of unknown dose, though +0.11 V without the gate's silicon overlayer (Caraveo-Frescas et al., Applied Physics Letters, 2012). No measured shift was compared for Zr.", "limits": "There is no silicon channel, gate metal or fixed charge, and the layer was put at the interface by hand. The potentials have no explicit long-range electrostatics. PET-MAD's energies favour large dipoles more than r²SCAN's do, so it probably exaggerates differences between layers. The slab's free faces can set its gap. The melt's height is fixed by an assumed volume for each oxide, which the added thickness mostly repeats.", "note": "This is one small glass. Its step scatters from glass to glass by 0.6 to 1.2 V, depending on the layer, so only the mean of many is a prediction. A state's shares are of its weight inside VASP's PAW spheres, and another division would give other shares.", "zero_of_the_shifts": "The blank only adds HfO₂ to HfO₂, which should shift nothing, yet its vacuum step lies 0.26 ± 0.05 V from that of the stack with no layer, for an unknown cause. So the zero of these shifts is unsure by about that much, and those from the blank were mostly more negative than the measured ones. This layer's mean shift is negative from the blank and positive from the stack with no layer, so the calculation doesn't show which way it moves a threshold.", "threshold_shift_of_all_cells_V": {"mean": -0.202, "standard_error": 0.063, "cells": 128, "mean_from_the_stack_with_no_layer": 0.063}, "r2SCAN": {"vacuum_step_hafnia_less_silica_eV": -1.494, "slab_gap_eV": 3.805, "highest_filled_state_shares": {"Si": 0.0, "O": 0.87, "Hf": 0.01, "Zr": 0.0, "Gd": 0.12}, "lowest_empty_state_shares": {"Si": 0.0, "O": 0.14, "Hf": 0.86, "Zr": 0.0, "Gd": 0.0}, "threshold_shift_V": 0.873, "largest_force_left_eV_per_angstrom": 0.162, "dopants": {"Gd": {"effective_coordination_number": 5.09, "oxygen_bond_angstrom": 2.257, "share_of_its_oxygens_on_Si": 0.4, "share_of_its_oxygens_on_Hf": 0.55}, "Zr": {"effective_coordination_number": 5.1, "oxygen_bond_angstrom": 2.08, "share_of_its_oxygens_on_Si": 0.45, "share_of_its_oxygens_on_Hf": 0.55}}, "Si_O_Si_bridges": 41, "oxygens_on_one_Si": 14, "O_O_bonds": 0}, "structure_from_the_learned_potentials": {"cell_angstrom": [10.5, 10.5, 30.0], "elements": "Si O O Si Si O O O O Si O O O Si O Si O Si O O O O Si O Si Si Si Si O O Si O O O Si Si Si Si O O O O Si O O O Si O O O O O O O O Si O O O O O O O O O Si O Si O Si O Si O O O Hf O O Hf O Hf Hf Hf O O Hf Hf O Hf O O O Hf O Hf O O O O O Hf Hf O O Hf O Hf O O O O O O Hf Hf O O Hf O O O O O Hf O Hf O O O Hf O Hf O O O Hf Hf O O Hf O O O O O O Zr O O O O O O O Gd O Zr Gd Zr O O Gd O O Gd Zr", "tags": "0111101011101010110111000111001100110100100001010011111111011110001000012122112121212112222112111121222122111121111221221211222222122112121121211111111111111111111111", "positions_angstrom": [[6.169, 8.598, 8.843], [10.15, 4.759, 16.704], [10.167, 3.038, 10.227], [7.259, 0.912, 11.044], [10.192, 6.374, 17.126], [3.147, 6.063, 7.083], [2.393, 0.649, 17.28], [7.966, 6.501, 6.34], [5.491, 8.193, 10.285], [0.529, 8.195, 12.09], [0.478, 6.216, 18.576], [3.481, 0.656, 8.503], [3.848, 2.814, 12.276], [1.668, 5.991, 7.774], [7.329, 9.88, 11.579], [1.436, 3.488, 6.474], [6.807, 9.745, 14.938], [0.933, 0.247, 13.735], [7.749, 8.847, 9.034], [2.34, 4.427, 17.083], [5.725, 1.061, 10.431], [1.88, 7.474, 11.568], [9.06, 3.06, 6.82], [9.16, 4.525, 7.464], [2.323, 1.757, 8.691], [9.631, 4.237, 11.178], [3.634, 3.653, 10.895], [1.701, 6.072, 10.772], [2.502, 4.258, 5.461], [5.231, 5.897, 5.683], [8.725, 7.774, 9.879], [8.24, 4.682, 10.578], [0.892, 1.212, 9.212], [1.892, 6.64, 9.253], [6.482, 8.536, 11.575], [1.057, 4.152, 16.068], [6.396, 6.218, 6.827], [5.434, 9.719, 14.104], [6.425, 4.864, 7.764], [9.197, 1.808, 7.853], [2.287, 1.077, 13.43], [5.918, 7.503, 7.683], [6.14, 3.351, 7.188], [2.119, 2.193, 7.138], [5.834, 2.175, 8.257], [2.808, 2.793, 9.802], [3.899, 4.96, 6.111], [5.62, 8.527, 12.922], [10.445, 3.09, 5.88], [4.702, 3.563, 6.438], [2.987, 8.28, 18.396], [4.951, 0.649, 13.433], [0.237, 5.445, 11.041], [9.461, 3.819, 12.762], [4.981, 4.092, 10.217], [3.751, 1.753, 13.488], [2.785, 4.999, 11.266], [8.613, 0.983, 10.116], [7.493, 2.953, 6.305], [3.903, 2.65, 14.884], [0.717, 9.733, 12.493], [0.271, 7.311, 13.458], [10.106, 1.191, 13.976], [9.209, 6.753, 8.671], [0.376, 6.528, 6.853], [5.028, 0.92, 8.922], [9.97, 8.221, 10.816], [9.854, 1.72, 9.336], [5.696, 10.062, 8.422], [9.309, 6.097, 7.223], [1.32, 4.409, 7.834], [1.184, 6.675, 14.658], [7.292, 10.15, 22.721], [9.056, 0.997, 20.586], [2.039, 2.414, 24.486], [5.543, 3.786, 23.011], [5.452, 8.433, 20.665], [2.725, 7.011, 14.926], [3.794, 6.37, 24.114], [2.044, 8.814, 20.857], [2.042, 3.784, 23.014], [6.869, 2.342, 16.868], [9.042, 9.036, 23.014], [5.734, 0.99, 20.617], [5.545, 5.224, 24.537], [7.371, 2.146, 20.4], [0.295, 7.465, 20.41], [7.291, 7.624, 22.53], [0.294, 6.371, 24.114], [0.29, 7.623, 22.529], [9.042, 7.666, 24.487], [3.949, 5.816, 19.195], [1.935, 10.095, 18.942], [5.544, 10.474, 24.537], [2.068, 4.717, 19.242], [0.356, 3.619, 19.039], [0.984, 10.038, 15.186], [8.956, 3.519, 20.877], [2.039, 7.664, 24.489], [9.052, 8.835, 20.885], [2.042, 9.035, 23.015], [7.294, 6.371, 24.113], [3.787, 7.623, 22.53], [5.32, 3.831, 17.05], [0.292, 1.122, 24.112], [0.292, 10.149, 22.723], [0.245, 2.189, 20.4], [7.412, 8.844, 18.911], [3.608, 3.068, 18.895], [1.146, 2.555, 15.978], [0.288, 2.373, 22.527], [9.113, 6.353, 20.551], [2.103, 3.506, 20.914], [7.39, 7.522, 20.437], [5.716, 10.254, 18.818], [9.042, 10.474, 24.537], [3.786, 2.373, 22.528], [5.431, 4.505, 18.967], [0.294, 4.9, 22.724], [2.043, 10.473, 24.538], [1.95, 6.257, 20.61], [5.54, 2.416, 24.483], [5.457, 6.722, 16.008], [3.573, 7.575, 20.249], [2.045, 5.223, 24.539], [3.793, 1.122, 24.112], [9.04, 2.416, 24.483], [3.793, 4.899, 22.724], [5.54, 7.665, 24.485], [9.043, 3.787, 23.011], [5.404, 8.928, 17.418], [7.293, 1.122, 24.11], [3.792, 10.149, 22.724], [7.301, 3.385, 18.638], [1.879, 1.0, 20.497], [5.542, 9.037, 23.013], [3.79, 1.854, 20.532], [7.288, 2.375, 22.527], [5.534, 3.527, 20.768], [9.091, 10.061, 19.07], [9.044, 5.224, 24.537], [0.132, 0.907, 18.536], [7.293, 4.902, 22.721], [3.851, 0.077, 19.468], [8.66, 6.692, 17.432], [5.214, 1.218, 17.288], [3.386, 2.304, 16.866], [1.149, 5.02, 14.69], [0.261, 8.856, 18.956], [8.745, 1.962, 16.082], [0.401, 7.236, 16.003], [7.452, 1.859, 12.334], [7.628, 7.363, 11.139], [6.759, 5.919, 19.427], [6.376, 5.373, 11.084], [6.889, 3.218, 15.01], [3.92, 7.918, 16.353], [8.943, 4.834, 19.057], [10.4, 0.776, 16.35], [9.08, 9.83, 16.999], [5.978, 5.283, 13.077], [5.213, 4.762, 14.863], [7.433, 0.914, 18.587], [4.174, 9.314, 15.026], [7.316, 8.344, 16.556], [8.495, 2.504, 13.861]]}, "structure_after_r2SCAN": {"cell_angstrom": [10.5, 10.5, 30.0], "elements": "Si O O Si Si O O O O Si O O O Si O Si O Si O O O O Si O Si Si Si Si O O Si O O O Si Si Si Si O O O O Si O O O Si O O O O O O O O Si O O O O O O O O O Si O Si O Si O Si O O O Hf O O Hf O Hf Hf Hf O O Hf Hf O Hf O O O Hf O Hf O O O O O Hf Hf O O Hf O Hf O O O O O O Hf Hf O O Hf O O O O O Hf O Hf O O O Hf O Hf O O O Hf Hf O O Hf O O O O O O Zr O O O O O O O Gd O Zr Gd Zr O O Gd O O Gd Zr", "tags": "0111101011101010110111000111001100110100100001010011111111011110001000012122112121212112222112111121222122111121111221221211222222122112121121211111111111111111111111", "positions_angstrom": [[6.169, 8.598, 8.843], [9.933, 4.862, 16.417], [10.1, 3.059, 10.212], [7.235, 0.935, 11.011], [10.09, 6.473, 16.865], [3.147, 6.063, 7.083], [2.092, 0.696, 17.108], [7.966, 6.501, 6.34], [5.514, 8.165, 10.287], [0.522, 8.232, 11.993], [0.26, 6.254, 18.353], [3.481, 0.656, 8.503], [3.752, 2.925, 12.24], [1.668, 5.991, 7.774], [7.299, 9.93, 11.608], [1.436, 3.488, 6.474], [6.462, 10.021, 14.897], [0.699, 0.332, 13.569], [7.749, 8.847, 9.034], [2.078, 4.475, 16.875], [5.688, 1.042, 10.424], [1.918, 7.531, 11.556], [9.06, 3.06, 6.82], [9.16, 4.525, 7.464], [2.323, 1.757, 8.691], [9.646, 4.299, 11.161], [3.666, 3.683, 10.812], [1.779, 6.11, 10.774], [2.502, 4.258, 5.461], [5.231, 5.897, 5.683], [8.718, 7.768, 9.865], [8.306, 4.887, 10.554], [0.892, 1.212, 9.212], [1.892, 6.64, 9.253], [6.486, 8.566, 11.592], [0.823, 4.174, 15.842], [6.396, 6.218, 6.827], [5.158, 9.79, 13.987], [6.425, 4.864, 7.764], [9.197, 1.808, 7.853], [1.994, 1.236, 13.217], [5.918, 7.503, 7.683], [6.14, 3.351, 7.188], [2.119, 2.193, 7.138], [5.834, 2.175, 8.257], [2.755, 2.848, 9.774], [3.899, 4.96, 6.111], [5.56, 8.57, 12.901], [10.445, 3.09, 5.88], [4.702, 3.563, 6.438], [2.665, 8.301, 18.163], [4.624, 0.635, 13.225], [0.377, 5.388, 11.095], [9.399, 3.888, 12.732], [5.063, 3.939, 10.147], [3.499, 1.793, 13.349], [2.987, 5.132, 11.169], [8.605, 0.972, 10.107], [7.493, 2.953, 6.305], [3.654, 2.626, 14.758], [0.588, 9.789, 12.344], [0.227, 7.347, 13.348], [9.831, 1.204, 13.832], [9.209, 6.753, 8.671], [0.376, 6.528, 6.853], [5.028, 0.92, 8.922], [10.019, 8.194, 10.704], [9.854, 1.72, 9.336], [5.696, 10.062, 8.422], [9.309, 6.097, 7.223], [1.32, 4.409, 7.834], [1.199, 6.601, 14.43], [6.968, 10.195, 22.422], [8.739, 1.048, 20.342], [1.715, 2.459, 24.188], [5.219, 3.831, 22.712], [5.154, 8.468, 20.402], [2.793, 6.76, 14.589], [3.47, 6.414, 23.815], [1.726, 8.85, 20.59], [1.718, 3.829, 22.715], [6.531, 2.353, 16.615], [8.718, 9.081, 22.715], [5.419, 1.061, 20.342], [5.221, 5.269, 24.238], [7.069, 2.196, 20.124], [-0.002, 7.501, 20.137], [6.967, 7.669, 22.231], [-0.03, 6.416, 23.815], [-0.034, 7.668, 22.23], [8.718, 7.71, 24.188], [3.661, 5.862, 18.97], [1.628, 10.127, 18.719], [5.22, 10.519, 24.238], [1.785, 4.77, 19.023], [0.087, 3.664, 18.754], [0.778, 10.108, 15.009], [8.645, 3.574, 20.572], [1.715, 7.709, 24.19], [8.728, 8.873, 20.606], [1.718, 9.08, 22.716], [6.97, 6.416, 23.814], [3.463, 7.668, 22.232], [4.991, 3.851, 16.811], [-0.032, 1.166, 23.813], [-0.032, 10.194, 22.424], [-0.073, 2.239, 20.114], [7.114, 8.876, 18.636], [3.32, 3.133, 18.693], [0.88, 2.583, 15.791], [-0.036, 2.418, 22.228], [8.807, 6.412, 20.208], [1.769, 3.549, 20.654], [7.084, 7.554, 20.143], [5.396, 10.29, 18.59], [8.718, 10.519, 24.238], [3.462, 2.418, 22.229], [5.137, 4.549, 18.701], [-0.03, 4.945, 22.425], [1.719, 10.518, 24.239], [1.658, 6.306, 20.384], [5.216, 2.461, 24.184], [5.242, 6.754, 15.862], [3.265, 7.611, 19.995], [1.721, 5.268, 24.24], [3.469, 1.167, 23.813], [8.716, 2.461, 24.184], [3.469, 4.944, 22.425], [5.216, 7.71, 24.186], [8.719, 3.832, 22.712], [5.069, 8.952, 17.214], [6.969, 1.167, 23.811], [3.468, 10.194, 22.425], [6.965, 3.41, 18.37], [1.568, 1.054, 20.237], [5.218, 9.082, 22.714], [3.476, 1.87, 20.273], [6.964, 2.42, 22.228], [5.25, 3.604, 20.51], [8.779, 10.111, 18.829], [8.72, 5.269, 24.238], [-0.183, 0.954, 18.329], [6.969, 4.946, 22.422], [3.54, 0.062, 19.278], [8.565, 6.868, 17.072], [4.889, 1.252, 17.134], [3.086, 2.358, 16.69], [1.002, 4.969, 14.433], [-0.046, 8.9, 18.701], [8.476, 2.072, 15.934], [0.609, 7.2, 15.869], [7.344, 1.968, 12.232], [7.673, 7.444, 11.188], [6.47, 5.986, 19.074], [6.324, 5.463, 10.897], [6.587, 3.277, 14.819], [3.648, 7.9, 16.193], [8.647, 4.885, 18.679], [10.117, 0.812, 16.151], [8.811, 9.891, 16.767], [5.938, 5.428, 12.916], [4.866, 4.894, 14.58], [7.13, 0.935, 18.354], [3.874, 9.282, 14.831], [7.025, 8.379, 16.311], [8.302, 2.645, 13.786]]}, "run_times": ["melt and quench of 2 cells with the learned potential PET-MAD, 64 runs (166 atoms): 2,068 to 4,930 s each on 4 vCPUs (AMD EPYC, Intel Xeon).", "r²SCAN relaxation in VASP, 128 runs (166 atoms): 1,004 to 11,550 s each on 16 vCPUs (AMD EPYC, Intel Xeon).", "HSE06 single point in VASP, 4 runs (166 atoms): 1,607 to 2,056 s each on 16 vCPUs (AMD EPYC, Intel Xeon)."]}